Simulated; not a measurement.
{"formula": "Cs2BeBr4", "space_group": "P2_1/m", "property": "spin–orbit splittings at the band edges", "method": {"name": "r²SCAN with spin–orbit coupling", "program": "dft", "known_error": "In our tests on 11 semiconductors with no atom heavier than tellurium, r²SCAN's split-off energies were typically 5% under the measured ones (in Carrier and Wei, arXiv:cond-mat/0403409), while its gaps are usually too narrow, and its spin splittings have had only one test against measurement (Sakano et al., arXiv:1205.3005)."}, "notes": ["The bands, and so the gap, were made self-consistent with spin–orbit coupling, with no atom moved.", "The crystal has an inversion, which with time reversal keeps every level twofold, so no band's spins are split.", "Coordinates of k are in the reciprocal axes of the conventional cell.", "The remaining notes are on the crystal's structure and ground state.", "The gap of a halide in r²SCAN+rVV10 is typically 25 to 35% too narrow, by our tests."], "caution": "The crystal's structure or ground state is in some doubt; see the notes after the results.", "structure": {"cell": {"a": 7.029, "b": 7.319, "c": 9.74, "beta": 98.59}, "sites": [["Cs", "2e", 0.1966, 0.25, 0.379], ["Cs", "2e", 0.6891, 0.25, 0.9718], ["Be", "2e", 0.1868, 0.25, 0.7694], ["Br", "2e", 0.1917, 0.25, 0.0004], ["Br", "2e", 0.8924, 0.25, 0.6603], ["Br", "4f", 0.3362, 0.0058, 0.7121]], "relaxed_in": "r²SCAN+rVV10", "starting_structure": "a calculated one from the Alexandria database"}, "values": {"r²SCAN_gap_without_the_coupling_eV": 5.21, "r²SCAN_gap_with_the_coupling_eV": 5.17, "valence_top_at": "zone-boundary point k = (0.5, 0, 0)", "conduction_bottom_at": "Γ", "valence_spin_splitting_meV": 0, "valence_spin_splitting_coefficient_α_eV_Å": 0, "conduction_spin_splitting_meV": 0, "conduction_spin_splitting_coefficient_α_eV_Å": 0}, "ground_state": {"method": "r²SCAN+rVV10", "program": "dft", "energy_above_hull_meV_per_atom": 16, "magnetic_order": "none"}, "notes_on_the_results": {"notes": ["Without the coupling, neither edge is a threefold level that lies clear of the other bands, so no split-off energy is given.", "The remaining notes are on the crystal's structure and ground state.", "The crystal lies 16 meV per atom above another structure of this formula, one built by analogy with a form of Cs₂ZnBr₄, in space group Pnma."]}, "run_times": {"this_property": ["r²SCAN single point (14 atoms, 24 k-points): 10 s on 4 vCPUs (Intel Xeon).", "r²SCAN single point (14 atoms, 90 k-points): 12 s on 16 vCPUs (Intel Xeon).", "r²SCAN single point with band energies (14 atoms, 24 k-points, bands at 70 k-points): 8 s on 16 vCPUs (Intel Xeon).", "r²SCAN single point with band energies (14 atoms, 24 k-points, bands at 21 k-points): 30 s on 4 vCPUs (Intel Xeon).", "r²SCAN+SOC single point with band energies (14 atoms, 24 k-points, with a search for the band edges over many further k-points): 25 s on 16 vCPUs (Intel Xeon).", "Together these used 15 vCPU-minutes."]}}